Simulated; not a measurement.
{"formula": "C12H22N4", "space_group": "P-1", "property": "band gap", "method": {"name": "HSE06, without phonons or spin–orbit coupling, but for the values that name the coupling", "program": "dft", "known_error": "In our tests on crystals of molecules or rare-gas atoms, HSE06's gap was 2 to 4.6 eV narrower than our G₀W₀'s and 3.8 narrower than one measured band gap, though 0.3 above one edge of absorption."}, "notes": ["Coordinates of k are in the reciprocal axes of the conventional cell."], "structure": {"cell": {"a": 5.226, "b": 5.84, "c": 10.442, "alpha": 88.94, "beta": 79.4, "gamma": 66.47}, "sites": [["C", "2i", 0.0795, 0.2508, 0.3014], ["C", "2i", 0.1324, 0.2646, 0.1525], ["C", "2i", 0.2089, 0.5584, 0.6291], ["C", "2i", 0.2214, 0.2009, 0.7769], ["C", "2i", 0.2477, 0.2858, 0.6379], ["C", "2i", 0.2289, 0.4648, 0.1044], ["H", "2i", 0.0647, 0.7065, 0.8815], ["H", "2i", 0.0936, 0.2528, 0.5907], ["H", "2i", 0.0933, 0.0625, 0.3234], ["H", "2i", 0.1409, 0.8273, 0.1034], ["H", "2i", 0.2442, 0.5993, 0.5263], ["H", "2i", 0.2497, 0.2732, 0.3405], ["H", "2i", 0.2992, -0.0028, 0.7748], ["H", "2i", 0.2976, 0.09, 0.1046], ["H", "2i", 0.3561, 0.2525, 0.8294], ["H", "2i", 0.3758, 0.5822, 0.6708], ["H", "2i", 0.4596, 0.1666, 0.5835], ["N", "2i", 0.0692, 0.7047, 0.1499], ["N", "2i", 0.4689, 0.3976, 0.0206]], "relaxed_in": "r²SCAN+rVV10", "starting_structure": "a measured one from the Crystallography Open Database"}, "values": {"band_gap_eV": 4.15, "gap_type": "direct", "valence_top_at": "zone-boundary point k = (0.5, 0, 0.5)", "conduction_bottom_at": "zone-boundary point k = (0.5, 0, 0.5)", "least_direct_gap_eV": 4.15, "band_gap_with_spin_orbit_eV": 4.15}, "ground_state": {"method": "r²SCAN+rVV10", "program": "dft", "energy_above_hull_meV_per_atom": 122, "band_gap_eV": 3.29, "magnetic_order": "none"}, "notes_on_the_results": {"notes": ["The conduction bands are as low at the zone-boundary point k = (0.5, 0, 0), to within 0.01 eV.", "Spin–orbit coupling doesn't change the gap in r²SCAN on this structure, and so is taken not to change HSE06's.", "The remaining notes are on the crystal's structure and ground state.", "Its volume ends 9% smaller than in the measured structure from which it began. The calculation leaves out thermal and zero-point expansion."]}, "run_times": {"this_property": ["HSE06 single point with band energies (38 atoms, 24 k-points, bands at 3 k-points): 13 s on 16 vCPUs (AMD EPYC).", "r²SCAN single point, 2 runs (38 atoms): 4 s (32 k-points) and 11 s (147 k-points) on 16 vCPUs (AMD EPYC).", "r²SCAN single point with band energies, 2 runs (38 atoms, 32 k-points): 5 s (bands at 15 k-points) and 8 s (bands at 101 k-points) on 16 vCPUs (AMD EPYC).", "r²SCAN+SOC single point with band energies (38 atoms, 32 k-points, with a search for the band edges over many further k-points): 13 s on 16 vCPUs (AMD EPYC).", "Together these used 14 vCPU-minutes.", "Of these, the runs added for a study of the band edges with spin–orbit coupling (methods run: r²SCAN, r²SCAN+SOC) used 11 vCPU-minutes.", "A calculation may also rest on runs that weren't added for it."]}}